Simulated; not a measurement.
{"formula": "V2MoTe5Se", "space_group": "Cm", "property": "altermagnetism and spin splitting", "method": {"name": "r²SCAN+rVV10", "program": "dft", "known_error": "Its classing of a given order agreed with a second analysis for all 137 antiferromagnets in our tests, so it is as sure as the calculated order and structure."}, "notes": ["The values leave out spin–orbit coupling.", "The remaining notes are on the crystal's structure and ground state.", "The ground state's band edges weren't searched for again with spin–orbit coupling, so its gap with that may be too wide. The ground state's two gaps alone don't show whether spin–orbit coupling has inverted the bands.", "r²SCAN+rVV10 can choose the wrong magnetic order, or give one to a crystal that really has none."], "caution": "The crystal's structure or ground state is in some doubt; see the notes after the results.", "values": {"is_altermagnet": false, "largest_spin_moment_within_a_sphere_μB": 1.28, "best_other_order_less_best_altermagnet_meV_per_magnetic_atom": -119}, "structure": {"cell": {"a": 6.174, "b": 10.641, "c": 7.153, "beta": 106.24}, "sites": [["V", "4b", 0, 0.1625, 0], ["Mo", "2a", 0.4833, 0, -0.0011], ["Te", "2a", 0.2462, 0, 0.2681], ["Te", "4b", 0.0791, 0.3328, 0.7459], ["Te", "4b", 0.2449, 0.3335, 0.2536], ["Se", "2a", 0.0847, 0, 0.7767]], "relaxed_in": "r²SCAN+rVV10", "starting_structure": "a calculated one, made by putting other elements into a structure from the Materials Project or the Crystallography Open Database and relaxing it with the learned potential PET-OMat"}, "ground_state": {"method": "r²SCAN+rVV10", "program": "dft", "energy_above_hull_meV_per_atom": 134, "magnetic_order": "antiferromagnetic"}, "notes_on_the_results": {"notes": ["In the calculated order, spins are parallel out to 3.46 Å, and opposed in half of the V–V pairs at 3.60 Å. The real crystal's pattern can be another.", "It isn't an altermagnet, since a translation takes one spin's atoms to the other's, which makes the two spins' bands the same at every k-point. Of the orders that were searched, the best altermagnet lies 119 meV per V higher. That compares the best order of each sort on the structure and k-points of the search's rougher runs, and so leaves out what each gains by relaxing.", "The remaining notes are on the crystal's structure and ground state.", "In its magnetic order, a distortion shifts atoms by up to 0.04 Å, which is averaged out in the structure that is given.", "Calculated moments can open a gap as narrow as this crystal's in one that is really a metal, as r²SCAN's do in TaSe₂, though a real gap may also be wider."]}}